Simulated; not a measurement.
{"series": "Ions by the loss of NCMe from M(CO)4(NCMe), in the gas", "what_changes": "the central atom, M", "about": "These values are gathered from the members' own records, and the series may have further members that aren't given here. A pair of members is compared in the methods that have both. The methods disagree on it if two put it in opposite orders, each by more than any stated margin, and it's otherwise too close to tell if one is within that margin. Signs are counted likewise. A percentage is null where the mean size is within the margin. Agreement between methods doesn't show that they're right.", "quantities": [{"quantity": "the threshold at 0 K of dissociative ionisation, in eV", "methods_and_checks": ["A threshold is the least energy that an electron has to bring for the parts at rest, with no barrier or resonance calculated, and a negative one means that the step gives out energy. Single points in PySCF, in a triple-zeta basis with diffuse functions (quadruple zeta for CCSD(T)), on ωB97X-D3(BJ) structures, with a shared spin–orbit shift and, unless the value is vertical, zero-point energy. A member may never have been made. Each ion has the lowest form that any start reached. Other isomers weren't searched for, and may lie lower. The check that follows covers only the members that are marked as within it. On 16 measured thresholds of dissociative ionisation (of halomethanes, three hydrides and three carbonyls), ωB97M-V is off by a mean of 0.25 eV (2.1%), which passes the limit of 3% that was set beforehand, as do its trends."], "members": [{"member": "e⁻ + Cr(CO)4(NCMe) → Cr(CO)4⁺ + MeCN + 2 e⁻", "note": "The methods disagree on the spin of Cr(CO)4⁺: the quartet is lower in PBE0-D3(BJ) and r²SCAN-D4, by up to 0.15 eV. The relaxed Cr(CO)4⁺ is taken as the sextet in every method. ωB97M-V lies 0.78 eV outside the other functionals' range for this value, so the main value is unsure. In smaller compounds of transition metals where it did so, CCSD(T) usually lay towards the others.", "ωB97M-V": 7.55, "PBE0-D3(BJ)": 8.34, "r²SCAN-D4": 9.22, "B2GP-PLYP-D3(BJ)": 9.55}, {"member": "e⁻ + W(CO)4(NCMe) → W(CO)4⁺ + MeCN + 2 e⁻", "note": "W(CO)4(NCMe) has 1 further W–C contact at a bonding distance (2.12 Å). ωB97M-V lies 0.41 eV outside the other functionals' range for this value, so the main value is unsure. In smaller compounds of transition metals where it did so, CCSD(T) usually lay towards the others.", "ωB97M-V": 9.5, "PBE0-D3(BJ)": 9.91, "r²SCAN-D4": 10.08, "B2GP-PLYP-D3(BJ)": 9.97}, {"member": "e⁻ + Fe(CO)4(NCMe) → Fe(CO)4⁺ + MeCN + 2 e⁻", "note": "The methods disagree on the spin of Fe(CO)4⁺: the quartet is lower in ωB97M-V, by up to 0.05 eV. The relaxed Fe(CO)4⁺ is taken as the doublet in every method. ωB97M-V lies 0.42 eV outside the other functionals' range for this value, so the main value is unsure. In smaller compounds of transition metals where it did so, CCSD(T) usually lay towards the others. Its own record has more doubts.", "ωB97M-V": 7.81, "PBE0-D3(BJ)": 8.23, "r²SCAN-D4": 8.9, "B2GP-PLYP-D3(BJ)": 9.96}, {"member": "e⁻ + Ru(CO)4(NCMe) → Ru(CO)4⁺ + MeCN + 2 e⁻", "note": "ωB97M-V lies 0.39 eV outside the other functionals' range for this value, so the main value is unsure. In smaller compounds of transition metals where it did so, CCSD(T) usually lay towards the others.", "ωB97M-V": 7.97, "PBE0-D3(BJ)": 8.36, "r²SCAN-D4": 8.66, "B2GP-PLYP-D3(BJ)": 8.72}], "agreement": {"margin": 0.05, "all methods": {"on_each_member's_sign": {"agree": 4, "disagree": 0}, "on_each_pair's_order": {"agree": 2, "disagree": 3, "too_close_to_tell": 1}}, "PBE0-D3(BJ) against ωB97M-V": {"on_each_member's_sign": {"agree": 4, "disagree": 0}, "on_each_pair's_order": {"agree": 4, "disagree": 1, "too_close_to_tell": 1}, "mean_difference": 0.503, "mean_absolute_difference_as_percent_of_the_mean_size": 6.1, "mean_absolute_difference_in_changes_between_members_as_percent_of_their_mean_size": 20.1}, "r²SCAN-D4 against ωB97M-V": {"on_each_member's_sign": {"agree": 4, "disagree": 0}, "on_each_pair's_order": {"agree": 3, "disagree": 3}, "mean_difference": 1.01, "mean_absolute_difference_as_percent_of_the_mean_size": 12.3, "mean_absolute_difference_in_changes_between_members_as_percent_of_their_mean_size": 61.1}, "B2GP-PLYP-D3(BJ) against ωB97M-V": {"on_each_member's_sign": {"agree": 4, "disagree": 0}, "on_each_pair's_order": {"agree": 3, "disagree": 2, "too_close_to_tell": 1}, "mean_difference": 1.34, "mean_absolute_difference_as_percent_of_the_mean_size": 16.4, "mean_absolute_difference_in_changes_between_members_as_percent_of_their_mean_size": 104.7}}}, {"quantity": "the threshold at 0 K of dissociative attachment, with the electron on what remains, in eV", "methods_and_checks": ["A threshold is the least energy that an electron has to bring for the parts at rest, with no barrier or resonance calculated, and a negative one means that the step gives out energy. Single points in PySCF, in a triple-zeta basis with diffuse functions (quadruple zeta for CCSD(T)), on ωB97X-D3(BJ) structures, with a shared spin–orbit shift and, unless the value is vertical, zero-point energy. A member may never have been made. Each ion has the lowest form that any start reached. Other isomers weren't searched for, and may lie lower. Thresholds of attachment aren't checked against measurements."], "members": [{"member": "e⁻ + Cr(CO)4(NCMe) → Cr(CO)4⁻ + MeCN", "note": "In the reference determinant of B2GP-PLYP-D3(BJ), Cr(CO)4⁻ is a mixture of spins (⟨S²⟩ is 0.96, against 0.75 for a pure doublet), which makes B2GP-PLYP-D3(BJ) less sure.", "ωB97M-V": -0.21, "PBE0-D3(BJ)": -0.37, "r²SCAN-D4": -0.49, "B2GP-PLYP-D3(BJ)": -0.08}, {"member": "e⁻ + W(CO)4(NCMe) → W(CO)4⁻ + MeCN", "note": "W(CO)4(NCMe) has 1 further W–C contact at a bonding distance (2.12 Å).", "ωB97M-V": -0.19, "PBE0-D3(BJ)": -0.35, "r²SCAN-D4": -0.44}, {"member": "e⁻ + Fe(CO)4(NCMe) → Fe(CO)4⁻ + MeCN", "note": "The double hybrid lies 1.40 eV outside the other functionals' range for this value. Either side may be wrong, as where one determinant describes a species badly. In the reference determinant of B2GP-PLYP-D3(BJ), Fe(CO)4⁻ is a mixture of spins (⟨S²⟩ is 1.73, against 0.75 for a pure doublet), which makes B2GP-PLYP-D3(BJ) less sure.", "ωB97M-V": -1.07, "PBE0-D3(BJ)": -1.25, "r²SCAN-D4": -1.42, "B2GP-PLYP-D3(BJ)": 0.33}, {"member": "e⁻ + Ru(CO)4(NCMe) → Ru(CO)4⁻ + MeCN", "ωB97M-V": -0.87, "PBE0-D3(BJ)": -1.04, "r²SCAN-D4": -1.18, "B2GP-PLYP-D3(BJ)": -1.03}]}]}